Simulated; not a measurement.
{"formula": "ZrVGe", "space_group": "I4/mmm", "property": "surface energy and work function", "of": {"face": "(1 0 3)", "terminations": ["V, with Ge at 0.34 Å beneath it as cut", "Ge, with Zr at 1.05 Å beneath it as cut"]}, "method": {"name": "r²SCAN on a slab", "program": "dft", "known_error": "In our r²SCAN tests on four faces of Fe and Ni, work functions were 0.25 to 1.0 eV too low, and Fe's mean surface energy matched measurement; other magnets' are untested."}, "notes": ["Those differ slightly, which adds to the error of any difference between the runs, and can by itself fail a check.", "The slab was started in the crystal's magnetic order, and no other was tried at the face.", "The surface stress is rough: in our test on one face of a metal, it went from 0.8 to 1.9 N/m with the mesh and the thickness.", "The moments are sizes, for each element's outermost atoms, however deep those lie. Each is within a sphere whose radius is about 0.4 of its atom's shortest bond, so a change in that bond at the face changes the value by that alone.", "The slab's two sides differ, so its energy and stress are their means, and any pair of numbers is in the order of the terminations.", "The slab is bare and stoichiometric. A learned potential (PET-OMat) chose its cut and starting positions, from which r²SCAN relaxed it, with its middle held. A reconstruction may have been missed, and no other thickness was tried."], "caution": "The crystal's structure or ground state is in some doubt; see the notes after the results.", "values": {"mean_surface_energy_J_per_m2": 2.37, "work_function_eV": [4.01, 4.32], "mean_tensile_surface_stress_averaged_over_directions_N_per_m": 1.7, "outer_atoms_move_out_from_slab_middle_A": [{"V": -0.1}, {"Ge": -0.11}], "moment_within_spheres_of_topmost_atoms_μB": [{"V": 2.19}, {"V": 1.51}], "their_moment_within_spheres_in_the_crystal_μB": [{"V": 1.26}, {"V": 1.26}]}, "structure": {"cell": {"a": 3.759, "c": 14.547}, "sites": [["Zr", "4e", 0, 0, 0.1763], ["V", "4c", 0, 0.5, 0], ["Ge", "4e", 0, 0, 0.3721]], "relaxed_in": "r²SCAN", "starting_structure": "a calculated one from the Materials Project", "slab": {"atoms": 48, "thickness_A": 11.9, "surface_cell": {"a": 3.76, "b": 18.41, "gamma": 90.0}}}, "ground_state": {"method": "r²SCAN", "program": "dft", "energy_above_hull_meV_per_atom": 0, "magnetic_order": "antiferromagnetic"}, "notes_on_the_results": {"notes": ["The cut breaks 17.3 Zr–Ge (2.75 to 2.85 Å), 11.6 Zr–V (3.18 Å), 5.8 V–Ge (2.64 Å), 5.8 V–V (2.66 Å) and 5.8 Zr–Zr (3.42 Å) bonds per nm², for the two new faces together.", "Another cut of this face gives 2.36 J/m².", "The remaining notes are on the crystal's structure and ground state.", "Only some starts reach its moments, and DFT often gives such a metal moments that the real one lacks, so this one's may not be real."]}, "run_times": {"this_property": ["The learned potential PET-OMat, first guess at the structure, which DFT may not use (12 atoms): 6 s on 4 vCPUs (AMD EPYC).", "The learned potential PET-OMat, screening and relaxations of candidate slabs, 3 runs (at most 96 atoms): from 38 s (1 face) to 2.6 min (12 faces) on 16 vCPUs, summing to 3.9 min.", "r²SCAN relaxation in a fixed cell, 6 runs (spin-polarised, cell with vacuum): from 46 s (12 atoms, 100 k-points, 5 steps) to 15 min (48 atoms, 20 k-points, 6 steps) on 16 vCPUs (AMD EPYC), summing to 41 min.", "r²SCAN single point, 9 runs (spin-polarised): from 28 s (12 atoms, 1,125 k-points) to 7.6 min (48 atoms, 45 k-points, cell with vacuum) on 16 vCPUs (AMD EPYC), summing to 30 min.", "r²SCAN relaxation in a fixed cell (36 atoms, 30 k-points, spin-polarised, cell with vacuum, 9 steps): 44 min on 16 vCPUs (AMD EPYC).", "Together these used 32 vCPU-hours.", "These runs were for 6 cuts of its faces together."]}}